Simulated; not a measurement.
{"title": "A matched pair for the selective deposition of HfO₂: Hf(NMe₂)₄, with aniline as the inhibitor, on Cu(100) and on HfO₂", "precursor": "Hf(NMe₂)₄ [tetrakis(dimethylamido)hafnium]", "inhibitor": "aniline", "co-reactant": "H₂O [water]", "series": ["Selective deposition: Hf(NMe₂)₄ [tetrakis(dimethylamido)hafnium], after aniline, on two surfaces. The first is each member in turn, and the second is amorphous HfO₂ with 6.7 OH per nm²"], "method": "Plane-wave PAW DFT, on periodic slabs. Learned potentials quenched any glass and proposed the poses and paths, and r²SCAN+rVV10 refined the lowest, so it gives the structures, bond lengths and charges. The other functionals' energies are single points on those structures, with hybrids only where the slab has a gap. A lower pose or path may exist, and only a few sorts of first reaction were searched. On a layer those were up to three sorts at what is left of the surface, and one attack on the inhibitor.", "known_errors": "Such calculations failed our test of whether they predict a measured selectivity. A kinetic rule, which we fixed beforehand, turned their energies into a call of growth on one surface, on the other, or with no selectivity. It was right for 22 of 50 published cases (44%), where always saying “no selectivity” is right for 25. Of the 25 selective cases it got 6 and had 3 backwards, and it called 9 of the other 25 selective. Where all the functionals agreed it was right for 19 of 38. On 24 further cases it got 11, as does that same guess. This tests the slabs, the energies and that rule together, and says nothing of any one energy's accuracy. The simpler comparisons of rates that are given here weren't tested themselves, and neither they nor the methods' agreement should be read as a forecast of whether or where a film grows. Each surface is one small, ideal patch, which is taken to stay as it is. A rate is that of the most reactive site that was found, however scarce, so a face with few such sites can seem as reactive as one with many. Steps, grain boundaries, dirt, later reactions, the precursor's decomposition in the gas and the growth of nuclei are left out, so a ratio of first steps' rates isn't a film's selectivity. This method's transition states missed our check against measurements: r²SCAN+rVV10 put 18 of 19, mostly of small molecules on silicon and metals, lower against the gas than experiments do, and was off by 0.38 eV on average (76% of their mean size, or 3.7 decades in a rate at 250 °C), and rev-vdW-DF2 by 0.30 eV (59%). A second check judged r²SCAN+rVV10's mean errors by pass marks that we fixed beforehand. Its measurements are mostly of small molecules, and its desorptions mostly of weakly bound ones, near 200 K. The 55 free-energy barriers to desorption from metals were 22% off, mostly too high, which passes, but is no better than guessing one value for all (rev-vdW-DF2 was 30% off, mostly too low, and misses). Without Au and Ag r²SCAN+rVV10's error is 32%, which would miss. The 31 on bare oxides and graphite were 18% off, which passes (rev-vdW-DF2 was 29% off, and misses). The 20 prefactors of desorption were 1.5 decades off, mostly too high, which only just passes, but is no better than guessing one value for all. The 16 free-energy barriers to a first reaction on metals were 26% off, mostly too low, which misses (rev-vdW-DF2 was 26% off, mostly too low, and misses). The 14 free-energy barriers to a layer's decomposition on metals were 51% off, mostly too high, which misses, and is no better than guessing one value for all (rev-vdW-DF2 was 50% off, and misses). The worst was four times too high, in a perfect layer that left its fragments no free site, and 3 more layers gave no value. The 10 chances that a precursor reacts at a collision were 4.2 decades off, too high in 8, which misses, and is no better than guessing one value for all (rev-vdW-DF2 was 4.0 decades off, too high in 8, and misses). About half of those references are our estimates from the dose that saturates a face, whereas the calculation is for its best site. The 12 chances that H₂ or CH₄ reacts at a collision with a metal were 1.6 decades off, too high in 12, which passes (rev-vdW-DF2 was 1.0 decades off, too high in 10, and passes). The 43 full layers' densities were 27% off, which misses. On metals the outcome was right for 42 of 43 molecules that react on heating, and 18 of 27 that leave whole, which misses. Another 5 of its slowest cases hadn't ended. No rate was checked for a precursor of Mo, Ru or Hf, on a native oxide, or for any precursor on a layer.", "definitions": "Energies are electronic ones, in eV, with no zero-point term. A binding energy, a top and a reaction energy count from the surface and the molecule apart, and are negative where they lie lower. A reaction's top is its highest saddle, or what stands in for one, and its products may lie higher still. Its barrier is that top above the whole molecule's bound state, as it's given. No barrier was searched between that state and the gas or a path's start, so the desorption barrier is taken as the binding's size. A reaction's values are those of the site where its path was followed, and its product may lie lower at another. A table of the fastest reaction's rates takes each method's own fastest at each temperature. But on a layer each reaction's way in from the gas was followed too, and gives the top where it's the harder step. A layer's loss counts from the intact layer, with any co-reactant apart. It's that of one of the better-held molecules, so a weaker one may go sooner, and the last ones later. A method that has no value for it is given r²SCAN+rVV10's in the fates. Those and the uptakes are a freshly dosed layer's, before any co-reactant. A star marks what is bound to the surface, and ·H a molecule or ligand that has taken up a hydrogen.", "rates": {"about": "Rates are by transition-state theory, from each named method's energies on r²SCAN+rVV10's structures, with a value for each temperature. The spread is the range of the methods' logarithms. rev-vdW-DF2 and optB88-vdW are close kin, so their agreement shows little. Gases are ideal, with their translation, rigid rotation, symmetry number and spin. Calculated vibrations are r²SCAN+rVV10's harmonic ones, of the whole molecule and of the surface's light atoms that it engages. A small imaginary one counts as real, and any under 50 cm⁻¹ is raised to that. Estimated vibrations come from a rule of ours, which turns a gas's rigid motions into soft vibrations and is fitted to calculated ones, so their prefactors are only typical ones. On 919 calculated states, most of them outside that fit, it misses the free energy's thermal part by 12% on average (about 13-fold in a rate at 280 °C), and by far more with bulky ligands, so it's shifted to match a like calculated state where there is one. For a bulky precursor that is bonded or reacting on an insulator's layer, that shift instead comes from fits of ours to how tightly its structure is held, made on about 4,000 calculated states. With each face left out in turn, they miss those states' thermal part by 5% on average (about threefold in a rate at 250 °C). They're less sure in the most crowded states, and at a top that is no saddle. On a conductor's layer the same fits are used, and are less sure, since they were made on insulators. They're corrected there by half of their mean miss on the clean face, for that precursor or else for others. Every site is taken to cover 0.2 nm², to match the calculated one, to ignore its neighbours and to trap each molecule that strikes it while it's empty. Desorption follows from that by detailed balance. “At once” marks a constant over kT/h, about 10¹³ s⁻¹, where this theory fails and no spread is given. A reaction's rate is how fast an unreacted site is converted for good, if that were its only reaction. A product can fall back until its by-product leaves, or until a further step uses it up, which is assumed to take a second. Only the time that a site spends unreacted is counted, so a rate can exceed that step's. A layer's group that leaves as a molecule counts as lost only once it's in the gas. An H atom that splits off an arriving molecule on a metal is assumed not to return. The rate includes the wait for a molecule, so it can't exceed the collisions, and methods that all reach that limit may still differ on the barrier. Tunnelling, other conformers and a weakly bound molecule's free gliding are left out, so the spread isn't the whole error. These are single steps on an ideal face, and not rates of growth.", "celsius": [150, 250, 350], "pressures_Pa": {"precursor": 10, "inhibitor": 100, "co-reactant": 100}}, "surfaces": {"Cu(100)": {"is": "bare Cu(100)", "work_function_eV": {"r²SCAN+rVV10": 4.66}}, "HfO₂": {"is": "amorphous HfO₂ with 6.7 OH per nm²", "note": "This is one patch of 1.2 nm² of one glass, whose sites differ from each other and from other patches'.", "slab's_band_edges_from_the_vacuum_eV": {"r²SCAN+rVV10": {"highest_filled": -5.69, "lowest_empty": -1.4}, "HSE06-D3(BJ)": {"highest_filled": -6.39, "lowest_empty": -1.07}}}}, "precursor_on_the_clean_surfaces": {"HfO₂": {"cell": "1.19 nm², 105 atoms before the gas, 1×1 k-points and 540 eV", "doubts": ["Some of these results are doubtful; see the notes after them."], "whole_molecule": {"held_by": "1 bond between its Hf and the face's O, 1 bond between its N and the face's Hf and 1 hydrogen bond between its N and the face's H", "shortest_distances_Å": {"its Hf to the face's O": 2.13, "its N to the face's Hf": 2.33, "its N to the face's H": 1.88}, "its_most_stretched_bond": "Hf–N, by 11%", "bader_charge_of_the_bound_molecule_e": 0.07, "binding_energy_eV": {"r²SCAN+rVV10": -2.19, "rev-vdW-DF2": -1.83, "optB88-vdW": -2.14, "HSE06-D3(BJ)": -2.18, "ωB97M-V": -2.24, "spread": "0.41 eV (19%)"}, "vibrations": "calculated", "desorption": {"log10_rate_constant_per_second": {"r²SCAN+rVV10": [-2.5, 2.2, 5.5], "rev-vdW-DF2": [5.7, 8.3], "optB88-vdW": [-1.9, 2.7, 5.9], "HSE06-D3(BJ)": [-2.4, 2.3, 5.5], "ωB97M-V": [-3.2, 5.0]}}}, "fastest_reaction_by_r²SCAN+rVV10_at_250_C": {"equation": "O–H* + Hf(NMe₂)₄ → O–Hf(NMe₂)₃* + HNMe₂", "doubts": ["Some of these results are doubtful; see the notes after them."], "sort": "exchange of its NMe₂ with the face's O–H", "lengths_at_its_top_Å": {"O–H, parting": 1.1, "Hf–O, forming": 2.56}, "desorption_barrier_of_the_by_product_eV": {"r²SCAN+rVV10": 1.08, "rev-vdW-DF2": 0.94, "optB88-vdW": 1.08, "HSE06-D3(BJ)": 0.92, "ωB97M-V": 1.17, "spread": "0.25 eV (23%)"}, "vibrations": "calculated and estimated", "notes_on_the_results": {"doubts": ["Another proposed path, which might be lower, came to nothing in DFT."]}}, "other_reactions": [{"equation": "Hf(NMe₂)₄ → HfC₈H₂₄N₄(H)*, with what it took from the face in brackets", "no_result": "DFT followed it, but its top, its product or its rate was unsound, so its values are left out. As calculated it wasn't clearly faster than those that are given, though it might be."}, {"equation": "Hf(NMe₂)₄ → Hf(NMe₂)₃* + NMe₂*", "no_result": "DFT followed it, but its top, its product or its rate was unsound, so its values are left out. As calculated it wasn't clearly faster than those that are given, though it might be."}], "notes_on_the_results": {"doubts": ["The face has rearranged under the bound molecule, in that 1 of its Hf–O bonds parted. The binding includes that, and no barrier to it was searched for."]}}, "Cu(100)": "It isn't given here."}, "inhibitor_on_the_clean_surfaces": {"Cu(100)": {"whole_molecule": {"held_by": "3 bonds between its C and the face's Cu and 1 bond between its N and the face's Cu", "shortest_distances_Å": {"its C to the face's Cu": 2.2, "its N to the face's Cu": 2.22}, "bader_charge_of_the_bound_molecule_e": -0.14, "binding_energy_eV": {"r²SCAN+rVV10": -1.43, "rev-vdW-DF2": -0.93, "optB88-vdW": -0.91, "spread": "0.52 eV (36%)"}, "vibrations": "calculated", "desorption": {"log10_prefactor_per_second_at_250_C": 17.7, "log10_rate_constant_per_second": {"r²SCAN+rVV10": [4.4, 6.6], "rev-vdW-DF2": [7.2, 9.2, 10.6], "optB88-vdW": [7.5, 9.5, 10.8]}}}, "fastest_reaction_by_r²SCAN+rVV10_at_250_C": {"equation": "aniline → NHPh* + H*, by N–H scission", "doubts": ["Some of these results are doubtful; see the notes after them."], "sort": "scission of its N–H bond", "lengths_at_its_top_Å": {"N–H, parting": 1.69}, "bader_charge_of_the_gas's_atoms_at_its_end_e": -0.92, "reaction_energy_eV": {"r²SCAN+rVV10": -1.32, "rev-vdW-DF2": -0.63, "optB88-vdW": -0.55, "spread": "0.77 eV (58%)"}, "vibrations": "calculated", "log10_prefactor_per_second_at_250_C": 12.9, "notes_on_the_results": {"doubts": ["By r²SCAN+rVV10 at 250 °C its H could return within a second, so its rate holds only if that H is carried off."]}}, "other_reactions": [{"equation": "aniline → C₆H₆N* + H*, by C–H scission", "r²SCAN+rVV10": {"reaction_energy_eV": -0.84}}]}, "HfO₂": {"cell": "1.19 nm², 105 atoms before the gas, 1×1 k-points and 540 eV", "whole_molecule": {"held_by": "1 bond between its N and the face's Hf and 1 hydrogen bond between its H and the face's O", "shortest_distances_Å": {"its N to the face's Hf": 2.45, "its H to the face's O": 1.93}, "bader_charge_of_the_bound_molecule_e": 0.05, "binding_energy_eV": {"r²SCAN+rVV10": -1.4, "rev-vdW-DF2": -1.18, "optB88-vdW": -1.42, "HSE06-D3(BJ)": -1.54}, "vibrations": "calculated", "desorption": {"log10_prefactor_per_second_at_250_C": 18.3, "log10_rate_constant_per_second": {"r²SCAN+rVV10": [3.1, 6.0, 8.0], "rev-vdW-DF2": [5.7, 8.1, 9.7], "optB88-vdW": [2.8, 5.8, 7.8], "HSE06-D3(BJ)": [1.4, 4.7, 6.9], "ωB97M-V": [1.9, 5.1, 7.2], "spread": [3.4, 2.8]}}}, "fastest_reaction_by_r²SCAN+rVV10_at_250_C": {"equation": "OH* + aniline → NHPh* + H₂O", "sort": "condensation of its N–H with the face's O–H group", "lengths_at_its_top_Å": {"N–H, parting": 1.44, "H–O, forming": 1.11, "Hf–N, forming": 2.28}, "reaction_energy_with_the_by_product_in_the_gas_eV": {"r²SCAN+rVV10": 0.28, "rev-vdW-DF2": 0.39, "optB88-vdW": 0.29, "HSE06-D3(BJ)": 0.1, "ωB97M-V": 0.25, "spread": "0.29 eV (104%)"}, "desorption_barrier_of_the_by_product_eV": {"r²SCAN+rVV10": 0.63, "rev-vdW-DF2": 0.58, "optB88-vdW": 0.65, "HSE06-D3(BJ)": 0.58, "ωB97M-V": 0.6, "spread": "0.07 eV (11%)"}, "vibrations": "calculated", "log10_prefactor_per_second_at_250_C": 13.2}, "other_reactions": [{"equation": "aniline → aniline*, which only swaps a proton with the face", "doubts": ["Some of these results are doubtful; see the notes after them."], "r²SCAN+rVV10": {"reaction_energy_eV": -1.37}, "notes_on_the_results": {"doubts": ["At 250 °C its product mostly falls back.", "Its saddle is very loose, or another motion's.", "Bonds other than its own changed too, and the energies include that.", "Its product is the whole molecule again, so its energy is no scission's, and its rate is only that of the swap."]}}]}}, "inhibitor_layers": {"Cu(100)": {"form": "a layer of C₆H₆N from aniline, held by N–Cu and C–Cu bonds (aniline → C₆H₆N* + ½ H₂)", "molecules_in_the_cell": 4, "molecules_per_nm2": 3.9, "height_Å": 5.8, "bonds_to_the_face": {"N–Cu": {"for_each_molecule": 2.0, "mean_Å": 2.01}, "C–Cu": {"for_each_molecule": 0.2, "mean_Å": 2.32}}, "share_of_the_face_hidden_from_above": 0.94, "widest_opening_from_above_Å": 1.2, "widest_opening_with_one_missing_Å": 2.9, "energy_of_adding_the_first_eV": {"r²SCAN+rVV10": -0.98, "rev-vdW-DF2": -0.5, "optB88-vdW": -0.54, "spread": "0.48 eV (49%)"}}, "HfO₂": {"form": "a layer of C₆H₆N from aniline, held by N–Hf bonds, in place of some of the face's OH (aniline + OH* → C₆H₆N* + H₂O)", "molecules_in_the_cell": 5, "molecules_per_nm2": 4.2, "height_Å": 4.2, "bonds_to_the_face": {"N–Hf": {"for_each_molecule": 1.6, "mean_Å": 2.26}}, "share_of_the_face_hidden_from_above": 0.95, "widest_opening_from_above_Å": 1.2, "widest_opening_with_one_missing_Å": 2.3, "face's_protons_left_in_the_cell": {"O–H": 3}, "energy_of_adding_the_first_eV": {"r²SCAN+rVV10": 0.23, "rev-vdW-DF2": 0.34, "optB88-vdW": 0.24, "HSE06-D3(BJ)": 0.04, "ωB97M-V": 0.19, "spread": "0.30 eV (130%)"}, "loss_by_heat": {"equation": "C₆H₆N* + H* → aniline", "doubts": ["Some of these results are doubtful; see the notes after them."], "reaction_energy_with_the_by_product_in_the_gas_eV": {"r²SCAN+rVV10": 1.11, "rev-vdW-DF2": 0.84, "optB88-vdW": 1.06, "HSE06-D3(BJ)": 1.26, "ωB97M-V": 1.13, "spread": "0.42 eV (38%)"}, "vibrations": "calculated and estimated", "log10_rate_per_molecule_per_second": {"r²SCAN+rVV10": [4.8, 6.9], "rev-vdW-DF2": [6.7, 8.0], "optB88-vdW": [0.9, 4.2, 6.4], "HSE06-D3(BJ)": [0.2, 3.6, 5.9], "ωB97M-V": [0.3, 3.7, 6.0]}, "notes_on_the_results": {"doubts": ["A stretch of its way has no located saddle, and a higher one may lie there.", "Its top has no imaginary vibration among the atoms that were moved, so it's very flat, or needs more of the face to move.", "The layer is crowded, in that its weakest molecule gains 0.5 eV less than a lone one in r²SCAN+rVV10. Any one molecule's loss can relieve that, so a fast loss may only thin the layer."]}}, "loss_by_H₂O": {"equation": "C₆H₆N* + H₂O → aniline + OH*", "doubts": ["Some of these results are doubtful; see the notes after them."], "reaction_energy_with_the_by_product_in_the_gas_eV": {"r²SCAN+rVV10": -0.2, "rev-vdW-DF2": -0.23, "optB88-vdW": -0.03, "HSE06-D3(BJ)": 0.04, "ωB97M-V": -0.04, "spread": "0.27 eV (135%)"}, "vibrations": "calculated", "log10_rate_per_molecule_per_second": {"r²SCAN+rVV10": [4.2, 4.4, 4.0], "rev-vdW-DF2": [3.8, 3.4, 3.1], "optB88-vdW": [4.4, 4.0, 3.7], "HSE06-D3(BJ)": [3.1, 2.9, 2.7], "ωB97M-V": [3.3, 3.4, 3.1]}, "notes_on_the_results": {"doubts": ["A stretch of its way has no located saddle, and a higher one may lie there.", "One of its bonds parts where no saddle was located, so its saddle is that of another stage.", "The layer is crowded, in that its weakest molecule gains 0.5 eV less than a lone one in r²SCAN+rVV10. Any one molecule's loss can relieve that, so a fast loss may only thin the layer."]}}, "notes_on_the_results": {"doubts": ["At 200 °C, with the inhibitor at 100 Pa and what it gives off at 0.1 Pa, this layer's free energy is about 1.2 eV a cell above that of the clean face, by r²SCAN+rVV10 and a lone molecule's thermal terms. So it would fill only with more of the inhibitor, or less of that gas."]}}}, "precursor_on_a_full_layer": {"Cu(100)": {"whole_molecule": {"held_by": "no bond or hydrogen bond, going by distances", "shortest_distances_Å": {"its H to an inhibitor's C": 2.69}, "height_of_its_Hf_above_the_undisturbed_layer's_highest_heavy_atom_Å": 2.8, "bader_charge_of_the_bound_molecule_e": 0.0, "binding_energy_eV": {"r²SCAN+rVV10": -0.8, "rev-vdW-DF2": -0.68, "optB88-vdW": -1.03, "spread": "0.35 eV (44%)"}, "vibrations": "estimated", "desorption": {"log10_prefactor_per_second_at_250_C": 19.1, "log10_rate_constant_per_second": {"r²SCAN+rVV10": [10.9, 12.5, "at once"], "rev-vdW-DF2": [12.3, "at once", "at once"], "optB88-vdW": [8.1, 10.2, 11.6], "spread": [4.2, null, null]}}}, "fastest_reaction_by_r²SCAN+rVV10_at_250_C": {"equation": "Hf(NMe₂)₄ → C₈H₂₃HfN₄* + H*, by C–H scission", "doubts": ["Some of these results are doubtful; see the notes after them."], "sort": "scission of one of its C–H bonds", "reaction_energy_eV": {"r²SCAN+rVV10": 0.21, "rev-vdW-DF2": 0.4, "optB88-vdW": 0.0, "spread": "0.40 eV (190%)"}, "vibrations": "estimated", "log10_prefactor_per_second_at_250_C": 10.4, "notes_on_the_results": {"doubts": ["By r²SCAN+rVV10 at 250 °C its H could return within a second, so its rate holds only if that H is carried off."]}}, "other_reactions": [{"equation": "Hf(NMe₂)₄ → Hf(NMe₂)₃* + NMe₂*", "doubts": ["Its way in between the inhibitors wasn't followed all the way from the gas, and may have a higher point.", "Some of these results are doubtful; see the notes after them."], "r²SCAN+rVV10": {"reaction_energy_eV": 0.98}, "notes_on_the_results": {"doubts": ["Its saddle wasn't followed down to the reactants and the products.", "The search moved inhibitors by up to 3.7 Å across the face, and the energies include that. No barrier to those moves was calculated, so the layer may block more than this shows."]}}, {"equation": "[C₆H₆N]* + Hf(NMe₂)₄ → NMe₂* + [C₆H₆N]Hf(NMe₂)₃, where the inhibitor's group is in square brackets", "doubts": ["Some of these results are doubtful; see the notes after them."], "notes_on_the_results": {"doubts": ["Its saddle wasn't followed down to the reactants and the products.", "The surface without what leaves was built afresh from the undisturbed layer, which gave a lower form than the search's own. No path to that form was searched.", "The search drew one of the face's own Cu atoms 4.6 Å up, and the energies include that. No barrier to that was calculated.", "The search drew one of the face's own Cu atoms 4.5 Å up in the products, and the energies include that. No barrier to that was calculated."]}}]}}, "precursor_on_a_layer_with_one_molecule_missing": {"Cu(100)": {"whole_molecule": {"held_by": "no bond or hydrogen bond, going by distances", "shortest_distances_Å": {"its H to the face's Cu": 2.83}, "height_of_its_Hf_above_the_undisturbed_layer's_highest_heavy_atom_Å": 1.1, "bader_charge_of_the_bound_molecule_e": 0.0, "binding_energy_eV": {"r²SCAN+rVV10": -1.08, "rev-vdW-DF2": -0.93, "optB88-vdW": -1.33, "spread": "0.40 eV (37%)"}, "vibrations": "estimated", "desorption": {"log10_prefactor_per_second_at_250_C": 19.1, "log10_rate_constant_per_second": {"r²SCAN+rVV10": [7.6, 9.8, 11.3], "rev-vdW-DF2": [9.3, 11.2, 12.5], "optB88-vdW": [4.6, 7.4, 9.2], "spread": [4.7, 3.8, 3.3]}}}, "other_reactions": [{"equation": "Hf(NMe₂)₄ → Hf(NMe₂)₃* + NMe₂*", "r²SCAN+rVV10": {"reaction_energy_eV": 0.1}, "notes_on_the_results": {"doubts": ["At 250 °C its product mostly falls back."]}}, {"equation": "[C₆H₅N]H* + Hf(NMe₂)₄ → [C₆H₅N]Hf(NMe₂)₃* + HNMe₂, where the inhibitor's group is in square brackets"}]}}, "comparison": {"about": "These are calculated steps on ideal slabs, and no forecast of whether or where a film grows, even where the methods agree. A rule that we built on such steps called 22 of 50 published cases of selective deposition rightly (44%), where always saying “no selectivity” gets 25. What follows comes from the same states as the rates above. The precursor's uptake is how often an empty site gains it for at least a second. Where the bound molecule stays that long, every collision is assumed to count, less any that a calculated saddle before that state turns back. Otherwise it's the collisions times the chance of its likeliest reaction that leaves its central atom there. It has a range where a product can fall back or carry that atom off, or where the whole molecule, if it ignored its neighbours, would fill most sites but leaves within a second, as the further step that uses that state up takes a second or no time. Where r²SCAN+rVV10 has a by-product leave within that second, its calculated exit is the further step, and gives no range. By our own criterion the inhibitor stays where a lone molecule takes the layer's form within 100 s at 100 Pa, and then can't return to the gas within a second. A form that loses an H to a metal, or an acidic one to a bare metallic nitride's N or a metal's adsorbed O (whose hop to the metal is assumed), stays instead unless it's over 0.2 eV uphill in free energy, with that H adsorbed or gone as H₂ at 0.1 Pa, and always where we lack the H's energy. The layer is then taken to be complete, unless heat removes one of its molecules, or takes one over the top of a scission on a metal (other than a β hydrogen's), within a second, which may only thin it, and the precursor then has no rate. Nor has it where a form that wouldn't last crosses such a top, or loses one of two fragments other than H, sooner than it returns to the gas. Otherwise, where no form stays the surface is taken to be clean, though a few molecules may still break there, and where only another form does, whose layer wasn't calculated, the precursor has no rate. A layer is full by our own cut-off on what a further molecule gains, and a missing molecule's site is as it was before the inhibitor came. Further bonds, cross-links and reactions of a molecule's leftover ligands are left out, and only a few sorts of loss were searched. A form that has given off a by-product is assumed not to return, though on a hydroxylated oxide it might, by taking a neighbouring OH's proton.", "the_inhibitor's_fate": {"Cu(100)": {"note": "These leave out its decomposition, which has no calculated rate.", "r²SCAN+rVV10": ["stays unless it decomposes", "stays unless it decomposes", "stays unless it decomposes"], "rev-vdW-DF2": ["stays unless it decomposes", "stays unless it decomposes", "stays only if its by-product can't return"], "optB88-vdW": ["stays unless it decomposes", "stays unless it decomposes", "stays unless it decomposes"]}, "HfO₂": {"r²SCAN+rVV10": ["thins or decomposes", "thins or decomposes", "thins or decomposes"], "rev-vdW-DF2": ["thins or decomposes", "thins or decomposes", "thins or decomposes"], "optB88-vdW": ["thins or decomposes", "thins or decomposes", "thins or decomposes"], "HSE06-D3(BJ)": ["thins or decomposes", "thins or decomposes", "thins or decomposes"], "ωB97M-V": ["reacts too slowly to stay", "thins or decomposes", "thins or decomposes"]}}, "at_250_C": {"the inhibitor": "By r²SCAN+rVV10, on Cu(100) the inhibitor stays unless it decomposes, and on HfO₂ it thins or decomposes. On Cu(100) the layer's form lasts only if the H that it loses is carried off. On Cu(100) no rate is given for the layer's loss by heat or H₂O. On HfO₂ heat removes a better-held molecule of the layer in very roughly 10^-5 s (C₆H₆N* + H* → aniline, +1.1 eV). What that leaves can differ from the calculated gap. On HfO₂ H₂O removes a better-held molecule of the layer in very roughly 10^-4 s (C₆H₆N* + H₂O → aniline + OH*, -0.2 eV). What that leaves can differ from the calculated gap."}}, "run_times": {"about": "Measured hours of all the calculations that this pair draws on, most of which other records share. A card is a GPU.", "programs": ["dft", "dft", "PET-MAD-S 1.6.0", "simple-dftd3 1.7"], "r²SCAN+rVV10": {"core_hours": 870.51}, "rev-vdW-DF2": {"core_hours": 108.45}, "optB88-vdW": {"core_hours": 105.53}, "HSE06-D3(BJ)": {"core_hours": 34.07, "card_hours": 0.3}, "ωB97M-V": {"core_hours": 98.83, "card_hours": 0.68}, "searches, and other runs": {"core_hours": 602.59, "card_hours": 0.4}}}